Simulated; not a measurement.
{"property": "adsorption energy", "adsorbate": "Ru(EtCp)(dmpd)", "adsorbate_name": "(2,4-dimethylpentadienyl)(ethylcyclopentadienyl)ruthenium", "adsorbate_formula": "C14H20Ru", "surface": "amorphous SiO₂ with 4.1 OH per nm²", "series": ["Adsorption of compounds of Ru on amorphous SiO₂ with 4.1 OH per nm², changing the ligands", "Adsorption of Ru(EtCp)(dmpd) on hydroxylated amorphous oxides, changing the oxide", "Adsorption of Ru(EtCp)(dmpd) on the metals, nitrides and oxides that meet in selective deposition, changing the surface", "Adsorption of Ru(EtCp)(dmpd) on amorphous SiO₂, changing how the surface is ended"], "definition": "The energy of the slab with one adsorbate, less those of the relaxed clean slab and the free adsorbate, so that a negative one means binding. It has no zero-point, thermal or spin–orbit term.", "method": "Plane-wave PAW DFT, with a dipole correction and Gaussian smearing of 0.01 eV, extrapolated to none. r²SCAN+rVV10 relaxed the slabs at a cutoff of 570 eV with the Γ point. rev-vdW-DF2, RPBE-D3, HSE06-D3 and ωB97M-V are self-consistent single points on those structures, at 510 eV (570 for ωB97M-V). D3 is the dftd3 library's, with zero damping for RPBE and Becke–Johnson damping for HSE06. The free adsorbate is in a box, at Γ, relaxed from a conformer that the learned potential OrbMol chose. The DFT code's cutoffs are the middle of a smooth edge, and its single points have its search for lower electronic states. The slab's runs have no spin, and that with the adsorbate was tested for a magnetic state.", "slab": "The slab was cut from a glass that the learned potential PET-MAD-S 1.6 quenched from the melt, and that r²SCAN+rVV10 relaxed to zero stress. Its lower part is held, and the cut bonds there are capped with H or OH. That potential chose which silanols to condense, and annealed the top, and r²SCAN+rVV10 then chose among several forms. Its cell has 60 O, 29 Si and 12 H, and one adsorbate on one side, which is 0.69 per nm².", "search": "The learned potential PET-MAD with D3 and another learned potential proposed poses from 240 starts and 48 further moves. DFT took a few steps in 14 trials, and went on to relax 4. The search was for the whole molecule, and didn't look for its reactions, whose products may lie much lower. A further search with PET-MAD, from 80 more starts, let the molecule's ligands slip on its metal, and DFT's trials include its best whole poses. Starts were put in contact, so a barrier may lie between the gas and a structure here.", "known_errors": "Against 14 measured energies of small molecules on hydroxylated silica, r²SCAN+rVV10 failed our check. It missed them by 0.51 eV on average (95% of their mean), mostly binding too strongly, and changes between like cases by 0.30 eV (326%). The other methods' errors in the energies were 83% in rev-vdW-DF2, 78% in RPBE-D3, 101% in HSE06-D3 and 93% in ωB97M-V. All but one of those cases set a powder against the best site of a small patch of glass, which has deep hollows and strained Si. They leave out additions across a Si–O bond, by a rule made after the first results. On quartz, the one crystal, r²SCAN+rVV10's error was 5%. None of those adsorbates had Ru. In 76 adsorptions of molecules on silicon and, less often, its oxide and nitride, mostly weak ones, the mean differences from our values corrected to CCSD(T) were 8% (0.05 eV) for r²SCAN+rVV10, 10% for rev-vdW-DF2, 12% for ωB97M-V, 15% for RPBE-D3 and 17% for HSE06-D3. In 70 random cases, two searches that were at least as thorough as this one differed by over 0.05 eV in five (by up to 1.2 eV, or about 50%), and in a sixth only one of them found a minimum with the molecule whole. So a lower structure is missed in a few per cent or more. In 25 cases, 1.3 to 2 times the area moved the energy by 0.02 eV on average (1%), and 0.19 at most. In 27 cases on nine crystalline faces, a slab half as thick again moved it by 0.01 eV on average (1%) and 0.08 at most, but on rutile TiO₂(110) the thickness moved it by up to 0.3 eV (12%). ", "notes": ["This is one patch of 1.5 nm² of one glass, whose sites differ from each other and from other patches'. It has strained small rings, and hollows about 5 Å deep.", "The energies here count from a higher, metastable form."], "adsorption_energy_eV": {"r²SCAN+rVV10": -1.25, "rev-vdW-DF2": -1.12, "RPBE-D3": -1.24, "HSE06-D3": -1.32, "ωB97M-V": -1.31}, "agreement": "The 5 functionals agree on the sign. They span 0.20 eV, or 16% of r²SCAN+rVV10's value.", "log10_of_the_desorption_rate_per_s": {"about": "Only an estimate, which takes the binding energy for the barrier. Its prefactor of 1e16 per second is assumed, and could be off by two or three powers of ten. Each 0.1 eV of error in the energy is about another, and r²SCAN+rVV10 mostly binds too strongly, so the true rate is probably higher, and may lie outside the range. A reaction may come first.", "150 °C": {"r²SCAN+rVV10": 1, "range_over_the_functionals": [0, 3]}, "300 °C": {"r²SCAN+rVV10": 5, "range_over_the_functionals": [4, 6]}}, "in_r²SCAN+rVV10": {"geometry": {"about": "A bond here is a distance within 0.4 Å of the sum of two covalent radii, or 0.3 Å with H, and a partial one within about 0.7 Å.", "binding": "Its Ru is near enough to the surface's H for a long or partial bond.", "bonds_to_the_surface": {"adsorbate Ru (which had bonds to 10 C) to surface H (which had bonds to 1 O)": {"ang": [2.39], "bond_index_ICOBI": [0.07]}}, "height_of_its_lowest_C_over_the_outermost_O_ang": -0.73, "its_most_changed_bonds_free_and_adsorbed_ang": {"Ru–C": [[2.155, 2.202], [2.251, 2.209], [2.177, 2.216], [2.176, 2.212]], "C–C": [[1.436, 1.426], [1.426, 1.431], [1.429, 1.425], [1.523, 1.525]]}, "largest_move_in_the_slab_but_for_H_ang": {"O": 0.21}, "shortest_distance_to_its_periodic_images_ang": 5.88}, "parts_of_the_energy_eV": {"straining_the_slab": 0.15, "straining_the_adsorbate": 0.1, "between_its_periodic_images_without_the_slab": -0.01, "joining_the_two_in_those_shapes": -1.49}, "rVV10's_term_within_the_whole_eV": -0.61, "bader_charges_e": {"net_on_the_adsorbate's_atoms": 0.11, "at_its_closest_bonds_before_and_after": {"adsorbate Ru (which had bonds to 10 C)": [0.73, 0.67], "surface H (which had bonds to 1 O)": [0.63, 0.61]}}, "dipole_of_the_free_adsorbate_debye": 1.55, "shift_of_the_vacuum_level_on_adsorption_eV": -0.44, "other_relaxed_structures": [{"binding": "No atom of it is within bonding distance of the surface, and it has no ordinary hydrogen bond.", "energy_from_the_same_zero_eV": -1.25}], "structure": {"about": "In Å, from the slab's nearest atom, with z along the outward normal.", "cell_ang": [[12.048, 0.0, 0.0], [-0.184, 12.041, 0.0], [0.0, 0.0, 35.0]], "adsorbate": ["Ru 1.95 2.04 1.42", "C 3.82 1.04 0.78", "C 3.91 2.41 0.39", "C 4.99 3.38 0.73", "C 4.66 4.83 0.38", "C 2.83 2.65 -0.51", "C 2.10 1.44 -0.70", "C 2.72 0.43 0.11", "H 4.51 0.53 1.44", "H 5.24 3.29 1.79", "H 5.89 3.08 0.19", "H 3.72 5.15 0.84", "H 4.56 4.96 -0.70", "H 5.45 5.49 0.71", "H 2.63 3.60 -0.98", "H 1.25 1.31 -1.36", "H 2.41 -0.60 0.17", "C -0.11 1.54 2.03", "C 0.83 1.03 2.97", "C 0.90 -0.45 3.25", "C 1.79 1.88 3.59", "C 2.08 3.23 3.23", "C 3.33 3.85 3.79", "C 1.28 3.93 2.27", "H -0.71 0.78 1.54", "H -0.68 2.43 2.24", "H 0.56 -1.02 2.39", "H 0.24 -0.70 4.09", "H 1.91 -0.77 3.51", "H 2.52 1.39 4.23", "H 4.10 3.11 4.00", "H 3.09 4.37 4.72", "H 3.74 4.59 3.10", "H 0.21 3.99 2.39", "H 1.71 4.86 1.91"], "nearest_atoms_of_the_slab": ["H 0.00 0.00 0.00", "H 0.30 3.29 0.21", "H 8.12 2.10 -0.09", "O 2.50 5.57 -2.47", "O -0.20 -0.85 -0.40", "O 2.23 2.98 -3.57", "O -0.78 0.23 -2.75", "O 7.67 5.79 -0.78", "O 7.83 1.18 0.03", "Si 1.70 4.52 -3.44", "O -0.43 3.68 -0.33", "H 7.58 6.72 -1.03", "O 2.47 0.30 -3.94", "H -2.21 3.34 -0.24", "O 0.72 6.11 -0.72", "O 8.92 3.50 -0.52", "O 0.20 4.52 -2.80", "Si 1.83 1.69 -4.51", "Si -0.31 4.96 -1.30", "Si -1.19 -0.92 -1.68", "O 0.21 1.67 -4.62", "O 2.83 7.87 -1.27", "Si 1.71 6.83 -1.78", "O 3.48 -2.03 -2.88", "Si -1.06 0.76 -4.24", "O 4.51 7.65 -3.30", "O 6.79 -0.88 -1.19", "O -2.73 -0.62 -1.31"]}}, "orbital_levels_from_the_vacuum_eV": {"about": "A thin slab's edges differ from a thick crystal's, and may be those of either face. An empty level within 1.2 eV of the vacuum is left out.", "r²SCAN+rVV10": {"clean_slab_over_the_whole_zone": {"highest_filled": -8.15, "lowest_empty": -1.94}, "free_adsorbate": {"highest_filled": -4.58}, "with_the_adsorbate_on_the_mesh": {"highest_filled": -5.05, "lowest_empty": -1.46, "shares_of_those_on_the_adsorbate": [0.96, 0.06]}}, "HSE06": {"clean_slab_over_the_whole_zone": {"highest_filled": -9.09, "lowest_empty": -1.75}, "free_adsorbate": {"highest_filled": -5.25}, "with_the_adsorbate_on_the_mesh": {"highest_filled": -5.68, "lowest_empty": -1.23, "shares_of_those_on_the_adsorbate": [0.92, 0.05]}}}, "runs_below": "They are those on the slab with its adsorbate, and any that ran out of memory. The references' had like inputs, and are left out with their warnings. The first steps were stopped after six on purpose, which the DFT code can call a failure.", "run_times": ["run in the DFT code that needed more memory, 3 runs: 68 to 124 s each on 8 vCPUs (AMD EPYC).", "relaxations with a learned potential, and not DFT (136 atoms): 58 s on one shared H100.", "search for poses with the learned potential PET-MAD-S 1.6.0 and D3, 2 runs (136 atoms): 1,512 to 1,992 s each on 16 vCPUs (Intel Xeon).", "r²SCAN+rVV10 first steps from several poses in the DFT code, 4 runs (136 atoms): 227 to 468 s each on 8 vCPUs (AMD EPYC).", "r²SCAN+rVV10 relaxation, 5 runs (136 atoms): 141 to 519 s each on 8 vCPUs (AMD EPYC, Intel Xeon).", "r²SCAN+rVV10 single point, 2 runs (136 atoms): 78 to 148 s each on 16 vCPUs (AMD EPYC).", "rev-vdW-DF2 and RPBE single points (136 atoms): 37 s on 8 vCPUs (AMD EPYC).", "HSE06 single point (136 atoms): 13 s on one H200.", "ωB97M-V single point (136 atoms): 26 s on one H200."]}